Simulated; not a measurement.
{"formula": "ZrGeO4", "space_group": "I4_1/a", "property": "large polarons", "method": {"name": "r²SCAN, by Fröhlich's model and Feynman's solution of it, from the band masses, the Born charges and the vibrations at Γ", "program": "dft", "known_error": "In our tests on six simple semiconductors and halides, the electrons' coupling lay within 20% of the value that follows from measurements in five (listed by Devreese, arXiv:cond-mat/0004497) and was half of it in CuCl (whose measured phonon we took from memory), and holes, edges of d or f bands and compounds of Pb, Bi or Po weren't tested."}, "notes": ["Masses are in electron masses, at the polar phonons' energy from each band edge, and α is the Fröhlich coupling. The model leaves out short-range forces, which can trap a carrier whatever its α.", "Here k is in the reciprocal vectors of the cell that is given.", "The remaining notes are on the crystal's structure and ground state.", "The gap in r²SCAN is typically 20 to 30% too narrow, by our tests."], "structure": {"origin_choice": 2, "cell": {"a": 4.873, "c": 10.594}, "sites": [["Zr", "4a", 0, 0.25, 0.125], ["Ge", "4b", 0, 0.25, 0.625], ["O", "16f", 0.1721, 0.0165, 0.2934]], "relaxed_in": "r²SCAN", "starting_structure": "a measured one from the Crystallography Open Database"}, "values": {"electron_frohlich_coupling": 2.56, "electron_polaron_binding_meV": 199, "electron_polaron_mass_m_e": 2.4, "hole_frohlich_coupling": 4.3, "hole_polaron_binding_meV": 344, "hole_polaron_mass_m_e": null, "mean_longitudinal_polar_phonon_meV": 75}, "ground_state": {"method": "r²SCAN", "program": "dft", "energy_above_hull_meV_per_atom": 0, "magnetic_order": "none"}, "notes_on_the_results": {"notes": ["ε∞ is 4.53 and ε₀ is 17.1, and 1/ε∞ − 1/ε₀, as a mean over directions, is 0.162. The longitudinal polar modes that screen most lie between 41 and 103 meV.", "Electrons, at a point near k = (0.55, 0.13, 0.02): the conductivity mass is 1.3, and α uses ⟨√m⟩² = 1.3. Summed over the polar modes, α is 2.56, and with a mean phonon of 75 meV the length √(ħ/2mω) is 6.2 Å. The polaron is bound by 199 meV, and its mass is 2.4. With the band's anisotropy, the coupling adds to the polaron's mass, to first order, as α = 3.14 would in a round band. By direction and band, the masses run from about 0.55 to 3.7 or more, so one mass stands for them only roughly.", "Holes, at Γ: the conductivity mass is 3.1, and α uses ⟨√m⟩² = 3.8, over 2 bands. Summed over the polar modes, α is 4.30, and with a mean phonon of 75 meV the length √(ħ/2mω) is 3.7 Å. The polaron is bound by 344 meV, and its mass is 13. With the band's anisotropy, the coupling adds to the polaron's mass, to first order, as α = 5.42 would in a round band. The bands' mixing, which is left out, would make the polaron heavier. By direction and band, the masses run from about 0.55 to 24 or more, so one mass stands for them only roughly. So heavy a carrier, with so short a length, may really be a small polaron, which this model doesn't describe. Many carriers would lie further from the edge than the band was followed, so the conductivity mass and the polaron's mass are rough. The band is no ellipsoid, and by a rough estimate its warping could change the polaron's mass by over a fifth. So the polaron's mass counts as no value.", "Each band within 0.12 eV of an edge is calculated out to 0.4 Å⁻¹ from it, and interpolated smoothly between the calculated directions. The conductivity mass is from the carriers' mean squared speed in those bands, by Boltzmann's weights. Their kT is set to two fifths of the phonons' energy, so that a parabolic band's current would be carried at that energy.", "For the coupling and the range of masses, a band is taken as a parabola in each direction, which understates α and the polaron's mass where it flattens further out. Where it doesn't reach the phonons' energy, the parabola is fitted where it comes nearest to that, and is rough. In the coupling, a split-off band counts by its Boltzmann factor at 300 K, or is left out if it's over 0.04 eV away and flat in some direction. A polaron's mass is the conductivity mass times the factor that Feynman's whole solution gives for the ellipsoid that best fits its band."]}, "run_times": {"this_property": ["r²SCAN DFPT Γ-point phonons, permittivity and Born charges with their ground state (12 atoms, 75 k-points, 144-point k-mesh for the field's response in a reduced basis): 1.7 min on 16 vCPUs (AMD EPYC).", "r²SCAN single point with band energies (12 atoms, 75 k-points, bands at 393 k-points): 13 s on 16 vCPUs (Intel Xeon).", "r²SCAN single point with band energies, 2 runs (12 atoms, 75 k-points): 3 s (bands at 1 k-point) and 7 s (bands at 49 k-points) on 4 vCPUs (AMD EPYC).", "Together these used 32 vCPU-minutes."]}}